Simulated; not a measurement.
{"formula": "Ti3Ge", "space_group": "I4/mmm", "property": "magnetic ground state among collinear orders", "method": {"name": "r²SCAN", "program": "dft", "known_error": "On metals with no moment on V to Ni or in an f shell in our tests, it told rightly whether a magnet has a net moment or is an antiferromagnet in 4 of 7, gave moments to 7 of 18 that have no magnetic order, and made weak magnets' moments several times too large. Its competing phases and elements may have used any of our builds. Put on one zero, their energies agreed within 0.13 meV per atom in nine of ten, but about one magnetic run in fifty ended in another state."}, "notes": ["The moments are spins alone, and a site's is that within a sphere whose radius is about 0.4 of its atom's shortest bond.", "A label such as Ti1 counts that element's sites, in the structure's order.", "r²SCAN can give a metal moments that are too large, or that the real one lacks, and can choose the wrong order."], "caution": "Some of these results are doubtful; see the notes after them.", "structure": {"cell": {"a": 3.878, "c": 8.599}, "sites": [["Ti", "2a", 0, 0, 0], ["Ti", "4d", 0, 0.5, 0.25], ["Ge", "2b", 0, 0, 0.5]], "relaxed_in": "r²SCAN", "starting_structure": "a calculated one from the Open Quantum Materials Database"}, "values": {"magnetic_order": "antiferromagnetic", "kind_of_order_is_decided_in_this_method": true, "net_moment_μB_per_formula_unit": 0.0, "site_moments_μB": {"Ti1": [0.65, -0.65], "Ti2": [0.29, -0.29]}, "list_of_orders": [{"order": "the ground state's order (spins opposed in half of the Ti2–Ti2 pairs at 2.74 Å and half of the Ti1–Ti1 pairs at 3.88 Å)", "energy_meV_per_magnetic_atom": -11.7}, {"order": "parallel spins (0.3 μB on only 1/3 of the Ti)", "energy_meV_per_magnetic_atom": 0}, {"order": "no moments", "energy_meV_per_magnetic_atom": 0.7}]}, "ground_state": {"method": "r²SCAN", "program": "dft", "energy_above_hull_meV_per_atom": 82}, "notes_on_the_results": {"notes": ["By their coarse meshes of k-points, the list's energies can be several meV off.", "Another structure of this formula, one built by analogy in space group P4_2/n, lies 76 meV per atom below the crystal.", "Another structure of this formula, one from the Materials Project in space group I-4, lies 66 meV per atom below the crystal.", "Spins are opposed in half of the Ti1–Ti1 pairs at 3.88 Å and in half at 5.10 Å. The spins form alternating (101) layers, 3.5 Å apart.", "This is the lowest state found from six collinear starts. The list's distances and energies, per magnetic atom, are from rougher runs with fewer k-points, on the structure relaxed from parallel spins. With the two compared states relaxed and with the full k-points, this state lies 11.8 meV per magnetic atom below parallel spins. The list leaves out further states, from +0.7 up. The atoms that count as magnetic here are 1/3 of the Ti."]}}